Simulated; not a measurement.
{"formula": "LaTl3", "space_group": "Pm-3m", "property": "phonon-limited electrical resistivity", "method": {"name": "Harmonic phonons and their coupling to the electrons by linear response in PBEsol, with spin–orbit coupling, and then the Boltzmann equation, whose result our own script scales to the converged plasma energy", "program": "dft", "known_error": "In our tests on 16 heavy metals it gave 0.6 to 1.3 times the measured resistivities, and typically 0.85 times."}, "notes": ["The mesh of phonons stands for a supercell 14 Å wide. The electrons' smearing of 0.4 eV, with which the phonons were calculated, can hide a weak charge-density wave. For the sums over the Fermi surface, the phonons and their coupling were interpolated onto a much denser mesh.", "The wire is a square one along an edge of the cubic cell, whose walls scatter every electron diffusely. Wires in other directions may differ: in our two tests on cubic metals, they gave up to 7% more in NiAl, and about twice as much in ReO₃.", "In our tests on 19 superconductors, which were without spin–orbit coupling, λ in PBEsol missed the value inferred from experiment by a factor of 1.4 on average.", "It's in PBEsol since we don't run r²SCAN's linear response with spin–orbit coupling."], "caution": "Some of these results are doubtful; see the notes after them.", "values": {"resistivity_300K_microohm_cm": 38, "resistivity_rise_300K_percent_per_K": 0.34, "resistivity_77K_microohm_cm": 8.7, "resistivity_of_8nm_wire_along_best_of_three_axes_300K_microohm_cm": 58, "current_weighted_mean_free_path_300K_nm": 4.6, "drude_lifetime_300K_fs": 6.0, "electronic_thermal_conductivity_by_wiedemann_franz_300K_W_per_m_K": 19, "plasma_energy_eV": 4.6, "root_mean_square_fermi_speed_1e6_m_per_s": 0.55, "states_of_both_spins_at_fermi_level_per_eV_per_atom": 0.75, "electron_phonon_coupling_lambda": 0.67, "transport_electron_phonon_coupling": 0.71, "phonon_energy_below_which_half_of_the_transport_coupling_lies_meV": 6.9, "phonon_energy_below_which_half_of_the_resistivity_at_77K_lies_meV": 6.8}, "structure": {"cell": {"a": 4.863}, "sites": [["La", "1a", 0, 0, 0], ["Tl", "3c", 0, 0.5, 0.5]], "relaxed_in": "r²SCAN", "starting_structure": "a calculated one from the Materials Project"}, "ground_state": {"method": "r²SCAN", "program": "dft", "energy_above_hull_meV_per_atom": 0, "magnetic_order": "none"}, "notes_on_the_results": {"notes": ["A separate calculation in r²SCAN, without spin–orbit coupling, gave 22 μΩ cm at 300 K, so either value may be well off.", "The values aren't for the structure given, but for the one to which it relaxes again in PBEsol without spin–orbit coupling, where its volume is 4.2% smaller.", "The density of states is averaged over much less than 0.1 eV, and a mean over that range differs from it.", "In μΩ cm, the resistivity is 1207 times the transport coupling, λ_tr, over the square of the plasma energy in eV, times 0.99 for how fully 300 K excites the phonons, and times 0.96 for the rest: the current favours the states that scatter least, and the bands change within kT of the Fermi level. The rise with temperature and the value at 77 K are by Ziman's formula, which at 77 K lay 10 to 80% above the full Boltzmann equation in our tests.", "The mean free path isn't scaled to the converged plasma energy, and its convergence with the mesh for the Fermi surface wasn't checked. With an eighth of the points on the mesh for the Fermi surface, the resistivity comes out within 1%, and the wire's differs by under 1%. The full mesh's density of states is within 3% of the converged one. The phonons' own mesh wasn't refined. The phonons were calculated directly at none of the wavevectors that would double the primitive cell, so an instability there could be missed.", "The Fermi level lies on a narrow peak, where the density of states is 27% above its mean over about 0.2 eV either way. The smeared phonons don't feel that peak, and scattering would wash it out, so λ may be too high.", "The remaining notes are on the crystal's structure and ground state.", "Learned potentials relaxed some other structures of this formula and put them higher, and DFT didn't calculate them, so one may still be lower.", "Spin–orbit coupling takes the ground state's density of states at the Fermi level from 0.54 to 0.67 per eV per atom."]}, "run_times": {"this_property": ["PBEsol single point (4 atoms, 5×5×5 k-mesh): 4 s on 4 vCPUs (AMD EPYC).", "PBEsol relaxation, 2 runs (4 atoms): 7 s (500 k-points, 5 steps) and 11 s (2,048 k-points, 4 steps) on 4 vCPUs (AMD EPYC).", "PBEsol+SOC DFPT electron–phonon coupling with its ground state, Boltzmann resistivity and Eliashberg equations (4 atoms, 9×9×9 k-mesh, 3×3×3 q-mesh, 20×20×20 fine k- and q-mesh): 11 min on 60 vCPUs (Intel Xeon).", "Together these used 11 vCPU-hours."]}}